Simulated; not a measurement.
{"formula": "KMn3FeO8", "space_group": "Cm", "property": "magnetic ordering temperature, exchange couplings and magnons", "method": {"name": "r²SCAN linear response, with a classical Monte Carlo", "program": "The DFT code and UppASD 6.0.2"}, "notes": ["The spins are turned slightly, with all the electrons free to relax, and the energy is mapped on E = −Σ J e·e over pairs of unit vectors, so a positive J favours parallel spins.", "The magnons are from linear spin-wave theory without anisotropy.", "The response leaves out the U with which the crystal was relaxed.", "The Curie–Weiss temperature is much rougher than an ordering temperature, and can have the wrong sign where couplings compete.", "A coupling's neighbours are the number of such pairs that an atom of its first site has, on average.", "An element's sites are numbered as they come in the structure.", "The remaining notes are on the crystal's structure and ground state.", "In our tests on oxides, the gap in r²SCAN with a U missed measured ones by 0.5 eV on average, and was about as often too wide as too narrow.", "r²SCAN+U can choose the wrong magnetic order, or give one to a crystal that really has none."], "caution": "Some of these results are doubtful; see the notes after them.", "structure": {"cell": {"a": 13.709, "b": 2.905, "c": 9.698, "beta": 133.51}, "sites": [["K", "2a", 0, 0, 0], ["Mn", "2a", 0.1493, 0, 0.4765], ["Mn", "2a", 0.3378, 0, 0.1843], ["Mn", "2a", 0.8543, 0, 0.5216], ["Fe", "2a", 0.6638, 0, 0.8151], ["O", "2a", 0.035, 0, 0.7181], ["O", "2a", 0.3049, 0, 0.9626], ["O", "2a", 0.3503, 0, 0.3947], ["O", "2a", 0.3398, 0, 0.6397], ["O", "2a", 0.6579, 0, 0.3522], ["O", "2a", 0.6588, 0, 0.6078], ["O", "2a", 0.7141, 0, 0.0741], ["O", "2a", 0.9614, 0, 0.2897]], "relaxed_in": "r²SCAN+U (U = 1.7 eV on Mn and 2.5 eV on Fe)", "starting_structure": "a guess, made by putting other elements into another crystal's structure, and relaxing or resizing it with learned potentials"}, "values": {"neel_temperature_K": 143, "mean_field_temperature_K": 295, "curie_weiss_temperature_K": -293, "model_keeps_the_order": true, "magnon_bandwidth_meV": 65, "fastest_magnon_speed_km_per_s": 12, "slowest_magnon_speed_km_per_s": 4.1, "mean_spins_with_what_they_induce_μB": {"Mn1": 2.88, "Mn2": 2.9, "Mn3": 2.85, "Fe": 4.76}, "chief_couplings": [{"pair": "Mn1–Mn1", "distance_Å": 2.91, "neighbours": 2, "spins": "parallel", "J_meV": -0.8}, {"pair": "Mn2–Mn2", "distance_Å": 2.91, "neighbours": 2, "spins": "parallel", "J_meV": 9.2}, {"pair": "Mn3–Mn3", "distance_Å": 2.91, "neighbours": 2, "spins": "parallel", "J_meV": 3.5}, {"pair": "Fe–Fe", "distance_Å": 2.91, "neighbours": 2, "spins": "parallel", "J_meV": -8.8}, {"pair": "Mn1–Mn3", "distance_Å": 2.92, "neighbours": 2, "spins": "parallel", "J_meV": 0.49}, {"pair": "Mn2–Fe", "distance_Å": 2.98, "neighbours": 2, "spins": "opposed", "J_meV": -9.4}, {"pair": "Mn3–Fe", "distance_Å": 3.4, "neighbours": 2, "spins": "opposed", "J_meV": -31.4}, {"pair": "Mn1–Mn2", "distance_Å": 3.42, "neighbours": 2, "spins": "opposed", "J_meV": -7.9}, {"pair": "Mn2–Mn3", "distance_Å": 3.44, "neighbours": 2, "spins": "opposed", "J_meV": -5.9}, {"pair": "Mn2–Mn3", "distance_Å": 5.16, "neighbours": 1, "spins": "parallel", "J_meV": 1.7}, {"pair": "Mn1–Fe", "distance_Å": 3.47, "neighbours": 2, "spins": "opposed", "J_meV": -13.2}]}, "ground_state": {"method": "r²SCAN+U", "program": "dft", "energy_above_hull_meV_per_atom": 0, "magnetic_order": "antiferromagnetic"}, "notes_on_the_results": {"notes": ["In this calculation it is an insulator. The moments on O1 (0.17 μB) and O2 (0.22 μB) count as induced, and not as spins. Induced moments are by Hirshfeld's partitioning.", "All of one atom's couplings add up to: Mn1 +39.4, Mn2 +66.3, Mn3 +83.7, Fe +93.4 meV. In such a sum each counts as positive where it favours this order. The model fades them out between 7 and 14 Å, and each sum is of the faded ones, though the chief couplings are given whole. In the model, parallel spins lie 68 meV per spin above this order, with the structure held.", "In the model this order is stable against every small turn, so no spiral, canting or other order lies lower.", "In one direction its order has next to no stiffness, since its layers or chains are hardly coupled or since couplings cancel, and a lone layer or chain of such spins never quite orders. So the Monte Carlo's figure is only an estimate: the temperature at which the order spreads across the finite sample that was simulated, or across one of its layers. Whether and where the real crystal orders would depend on its anisotropy and on quantum fluctuations, which are left out.", "The response is on a k-mesh of 90 points, with a smearing of 0.05 eV.", "With the same couplings, quantum spins that all had one S would have mean-field and Curie–Weiss temperatures (S + 1)/S times as large as these classical ones. But the model's moments differ in size, and if the real spins do too, no such factor holds.", "For Cr, Mn, Fe and Ni, r²SCAN's couplings are usually too strong (judging by Alaei et al., arXiv:2504.15764). Classical spins order too low, which partly hides that in the temperature."]}, "run_times": {"this_property": ["r²SCAN single point (26 atoms, 54 k-points, spin-polarised, light settings): 5 s on 16 vCPUs (AMD EPYC).", "r²SCAN single point with exchange couplings (26 atoms, 90 k-points, spin-polarised): 10 min on 16 vCPUs (Intel Xeon).", "UppASD, classical Heisenberg Monte Carlo temperature scan with the model's ground state and spin waves (8 spins and 1,304 couplings per cell, supercells of some thousands of spins): 2.1 min on 2 vCPUs (AMD EPYC).", "Together these used 2.9 vCPU-hours."]}}